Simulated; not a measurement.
{"material": "amorphous Pr₀.₇Ba₀.₃O₀.₈₂N₀.₃₅ on GaN", "family": "amorphous insulators on GaN and silicon carbide", "design": {"channel": "GaN", "host": "Pr", "guest": "Ba", "share": 0.3, "nitrogen": 0.3}, "what": "one cell of amorphous Pr₀.₇Ba₀.₃O₀.₈₂N₀.₃₅", "formula": "Ba12Pr28N14O33", "method": "Quenched from the melt with the learned potential PET-MAD, which also gave the vibrations, and relaxed with its cell in r²SCAN (our DFT code). The gap with vibrations is from one snapshot, so its difference from the gap at rest is noisy. A gap is at Γ. It passes over one filled level for every 20 anions, and up to as many empty ones that are spread over fewer than ten atoms. The optical permittivity is from r²SCAN in VASP.", "check_against_measurements": {"summary": "Barriers for holes were compared with 18 photoemission values from three groups, mostly of simple oxides on GaN. A change of insulator within one group's values was 0.63 eV off, against 1.03 eV for predicting no change, but among the metal oxides alone it was hardly better than predicting no change. Barriers for electrons failed the same check (1.6 eV off, no better than no change), and oxynitrides, the interface's own dipole and the other properties are unchecked.", "properties": {"barrier for holes": {"bar": "missed, with an error in a change of 0.63 eV, where 0.5 was allowed and predicting no change gives 1.03", "least_change_taken_as_resolved": "0.65 eV"}}, "failed": {"barrier for electrons": "an error in a change of 1.63 eV, against a bar of 0.50 and 1.60 for predicting no change"}}, "known_limit": "Against 12 measured cases on GaN and SiC, ten of this method's conduction edges were within about 0.8 eV, as often high as low. MgO's was about 3 eV too low, and that of an oxide of Al and Ti 1.5 eV too high. So a change in the barrier for electrons between insulators was no better than predicting none. Where our DFT code holds a lanthanide's 4f shell in the core, it uses pslibrary's PAW files with an added f projector. That projector was set by agreement with VASP, so a repeat in VASP isn't wholly independent.", "caveats": ["The learned potential treated Pr as La. DFT has Pr with its 4f shell in the core, so the edges leave out any 4f levels.", "By our own rule, a cell is partly crystallised if its cations' strongest Bragg peak is over half a perfect crystal's. Glassy ones have 0.15 to 0.4 of it, and some lie between.", "The hybrid's gaps of these glasses can miss those of real films by about 2 eV either way. Silica's is 9.9 eV against a measured 8.9 (Afanas'ev and Stesmans, 2000), and MgO's barriers on GaN are 2.3 eV for holes and 0.1 for electrons, against a measured 1.2 and 2.8 (Supardan and colleagues, 2019)."], "quench_ps": 13.8, "partly_crystallised": false, "density_g_cm3": 5.782, "optical_permittivity_zz": 4.95, "gap_ev": {"r2scan": 1.629, "hse06": 2.216, "dielectric_dependent_pbe0": 2.62, "dielectric_dependent_pbe0_with_vibrations": 2.684}, "cations": {"Ba": {"anions_around": 4.5, "median_bond_angstrom": 2.674}, "Pr": {"anions_around": 5.357, "median_bond_angstrom": 2.425}}, "largest_force_left_ev_angstrom": 0.05, "structure_from_learned_potential": {"lattice_angstrom": [[12.551, 0.0, 0.0], [0.0, 12.551, 0.0], [0.0, 0.0, 12.551]], "sites_fractional": [["Ba", 0.7671, 0.3783, 0.9102], ["O", 0.3575, 0.8422, 0.0619], ["O", 0.1465, 0.5901, 0.8721], ["Ba", 0.0006, 0.4965, 0.1984], ["O", 0.4031, 0.702, 0.38], ["Pr", 0.5502, 0.5763, 0.2841], ["O", 0.1773, 0.3855, 0.1712], ["N", 0.2318, 0.8494, 0.295], ["Pr", 0.9965, 0.984, 0.9163], ["O", 0.0444, 0.8266, 0.8301], ["O", 0.3118, 0.9692, 0.5553], ["Pr", 0.3321, 0.7076, 0.1902], ["Pr", 0.3755, 0.9477, 0.9003], ["N", 0.4044, 0.5619, 0.7517], ["Pr", 0.4625, 0.4034, 0.7884], ["N", 0.6494, 0.2464, 0.0286], ["Pr", 0.7243, 0.7697, 0.413], ["Ba", 0.4731, 0.5774, 0.5517], ["Pr", 0.6427, 0.0603, 0.414], ["N", 0.5865, 0.4782, 0.8968], ["Pr", 0.0395, 0.7592, 0.2263], ["Ba", 0.6926, 0.9394, 0.673], ["N", 0.0769, 0.0834, 0.7664], ["O", 0.3172, 0.2378, 0.4748], ["N", 0.2905, 0.7976, 0.8127], ["Ba", 0.5482, 0.9383, 0.1389], ["O", 0.6585, 0.5995, 0.4407], ["N", 0.3614, 0.1241, 0.8033], ["O", 0.5987, 0.8863, 0.4826], ["Ba", 0.9452, 0.7112, 0.7102], ["N", 0.1732, 0.1449, 0.2114], ["O", 0.5563, 0.1237, 0.5726], ["Ba", 0.9599, 0.9123, 0.498], ["O", 0.6311, 0.7582, 0.2523], ["O", 0.8485, 0.3104, 0.5563], ["Pr", 0.4144, 0.8852, 0.4166], ["O", 0.8931, 0.8386, 0.3236], ["Pr", 0.2367, 0.6284, 0.7172], ["O", 0.1969, 0.9971, 0.9462], ["O", 0.7805, 0.0867, 0.2915], ["O", 0.6727, 0.2618, 0.4001], ["Pr", 0.6837, 0.2561, 0.6183], ["Pr", 0.1812, 0.913, 0.7039], ["N", 0.9099, 0.3135, 0.261], ["O", 0.4769, 0.6157, 0.1004], ["Pr", 0.1614, 0.7581, 0.9554], ["Pr", 0.3187, 0.2613, 0.1736], ["N", 0.9042, 0.1096, 0.044], ["Pr", 0.4817, 0.1818, 0.9531], ["Pr", 0.8726, 0.9756, 0.175], ["Pr", 0.5312, 0.4344, 0.07], ["N", 0.3664, 0.343, 0.9957], ["O", 0.0994, 0.3163, 0.964], ["O", 0.0161, 0.1107, 0.5086], ["Pr", 0.2255, 0.9796, 0.1395], ["O", 0.8135, 0.803, 0.5844], ["N", 0.4214, 0.4155, 0.3024], ["Pr", 0.8886, 0.1978, 0.4136], ["Ba", 0.2223, 0.4267, 0.3908], ["Pr", 0.7315, 0.2746, 0.2009], ["O", 0.2659, 0.5658, 0.5362], ["Ba", 0.7915, 0.4551, 0.4123], ["Pr", 0.4856, 0.3013, 0.4238], ["O", 0.0515, 0.8903, 0.0924], ["N", 0.6818, 0.4655, 0.1993], ["Ba", 0.4881, 0.6733, 0.8966], ["Ba", 0.1898, 0.0867, 0.4113], ["Pr", 0.2082, 0.4598, 0.0002], ["O", 0.7445, 0.9206, 0.068], ["Pr", 0.0312, 0.2355, 0.1266], ["O", 0.9212, 0.6645, 0.131], ["O", 0.7598, 0.2248, 0.7824], ["O", 0.8455, 0.0088, 0.799], ["O", 0.1868, 0.6414, 0.1043], ["O", 0.7848, 0.0794, 0.5542], ["Pr", 0.1947, 0.1751, 0.8762], ["O", 0.5295, 0.3741, 0.5995], ["O", 0.5577, 0.0025, 0.9275], ["O", 0.0932, 0.6082, 0.342], ["Pr", 0.3828, 0.1284, 0.6208], ["Pr", 0.7401, 0.0849, 0.9421], ["Ba", 0.738, 0.6971, 0.0926], ["O", 0.4856, 0.0242, 0.3223], ["Pr", 0.1996, 0.713, 0.4471], ["O", 0.3783, 0.0984, 0.0783], ["N", 0.1073, 0.7776, 0.599], ["Pr", 0.9235, 0.1449, 0.6855]]}, "structure_after_r2scan": {"lattice_angstrom": [[11.227, -0.746, 0.219], [-0.746, 12.904, -0.007], [0.219, -0.007, 12.577]], "sites_fractional": [["Ba", 0.9018, 0.39, 0.8852], ["O", 0.3849, 0.8622, 0.0731], ["O", 0.0273, 0.5753, 0.8349], ["Ba", 0.9812, 0.4974, 0.1658], ["O", 0.3704, 0.6795, 0.3919], ["Pr", 0.5409, 0.5443, 0.2658], ["O", 0.1973, 0.3894, 0.1783], ["N", 0.2124, 0.8276, 0.2973], ["Pr", 0.0296, 0.9854, 0.9078], ["O", 0.9991, 0.8149, 0.8316], ["O", 0.2826, 0.9586, 0.5708], ["Pr", 0.3538, 0.7221, 0.1923], ["Pr", 0.378, 0.9232, 0.9069], ["N", 0.3467, 0.5244, 0.8227], ["Pr", 0.4874, 0.4142, 0.7813], ["N", 0.69, 0.2676, 0.0077], ["Pr", 0.692, 0.78, 0.3951], ["Ba", 0.463, 0.5829, 0.5438], ["Pr", 0.6059, 0.0643, 0.4343], ["N", 0.6404, 0.5411, 0.8644], ["Pr", 0.0289, 0.7579, 0.2224], ["Ba", 0.6822, 0.933, 0.677], ["N", 0.1336, 0.1015, 0.7621], ["O", 0.291, 0.246, 0.5159], ["N", 0.2759, 0.7708, 0.8163], ["Ba", 0.5665, 0.9719, 0.1629], ["O", 0.6451, 0.6039, 0.4183], ["N", 0.3977, 0.2327, 0.799], ["O", 0.5706, 0.8852, 0.4879], ["Ba", 0.8709, 0.6791, 0.7218], ["N", 0.1658, 0.1429, 0.2205], ["O", 0.5221, 0.1538, 0.5724], ["Ba", 0.9808, 0.8853, 0.4868], ["O", 0.5771, 0.7662, 0.2367], ["O", 0.8802, 0.315, 0.5405], ["Pr", 0.3675, 0.8659, 0.4357], ["O", 0.8785, 0.8416, 0.3037], ["Pr", 0.1972, 0.5896, 0.7261], ["O", 0.2471, 0.0357, 0.9617], ["O", 0.7552, 0.0685, 0.2903], ["O", 0.6712, 0.2531, 0.3997], ["Pr", 0.705, 0.255, 0.633], ["Pr", 0.1662, 0.8596, 0.7026], ["N", 0.9123, 0.3056, 0.2567], ["O", 0.4672, 0.5872, 0.0886], ["Pr", 0.0848, 0.7112, 0.954], ["Pr", 0.3504, 0.2778, 0.191], ["N", 0.9501, 0.1092, 0.0203], ["Pr", 0.4996, 0.1849, 0.9598], ["Pr", 0.8958, 0.9932, 0.1694], ["Pr", 0.6082, 0.4448, 0.024], ["N", 0.4111, 0.3442, 0.0179], ["O", 0.1036, 0.3528, 0.9629], ["O", 0.013, 0.0892, 0.4949], ["Pr", 0.2444, 0.9935, 0.1493], ["O", 0.7947, 0.8006, 0.5707], ["N", 0.4165, 0.3992, 0.3334], ["Pr", 0.8832, 0.19, 0.4073], ["Ba", 0.1888, 0.3787, 0.4082], ["Pr", 0.7162, 0.2799, 0.2054], ["O", 0.2289, 0.5234, 0.55], ["Ba", 0.8064, 0.4711, 0.4163], ["Pr", 0.4914, 0.3093, 0.4695], ["O", 0.0576, 0.8925, 0.0876], ["N", 0.7019, 0.4625, 0.1978], ["Ba", 0.4829, 0.6732, 0.8936], ["Ba", 0.2168, 0.0857, 0.4082], ["Pr", 0.2736, 0.4749, 0.0189], ["O", 0.7561, 0.9296, 0.0585], ["Pr", 0.0481, 0.2493, 0.1287], ["O", 0.9279, 0.6676, 0.0778], ["O", 0.8252, 0.2323, 0.7764], ["O", 0.8655, 0.0115, 0.7863], ["O", 0.1909, 0.6373, 0.0969], ["O", 0.7616, 0.0947, 0.5675], ["Pr", 0.2164, 0.2124, 0.8962], ["O", 0.5779, 0.4085, 0.6033], ["O", 0.5664, 0.0175, 0.8862], ["O", 0.0006, 0.5961, 0.3378], ["Pr", 0.3263, 0.1347, 0.6531], ["Pr", 0.7738, 0.1044, 0.9246], ["Ba", 0.727, 0.7297, 0.074], ["O", 0.4319, 0.0138, 0.3421], ["Pr", 0.1603, 0.6484, 0.4449], ["O", 0.428, 0.1198, 0.124], ["N", 0.0963, 0.7252, 0.5982], ["Pr", 0.9612, 0.1377, 0.6723]]}, "run_times": ["r²SCAN and HSE06 on the channel's crystal in our DFT code (4 atoms): 11 s on 16 vCPUs (Intel Xeon).", "melt, quench and vibrations of the glass with PET-MAD, 6 runs (87 atoms): 2,075 to 2,627 s each on 4 vCPUs (AMD EPYC).", "r²SCAN relaxation of the glass in our DFT code, 6 runs (87 atoms): 172 to 889 s each on 16 vCPUs (AMD EPYC).", "levels of the glass in our DFT code, once with HSE06 and twice with dielectric-dependent PBE0, 6 runs (87 atoms): 322 to 869 s each on 16 vCPUs (AMD EPYC, Intel Xeon).", "melt and quench of the insulator on the channel with PET-MAD, 10 runs (278 atoms): 1,157 to 2,460 s each on 16 vCPUs (AMD EPYC).", "r²SCAN relaxation of the stack in our DFT code, 10 runs (368 atoms): 766 to 3,175 s each on 16 vCPUs (AMD EPYC, Intel Xeon)."]}